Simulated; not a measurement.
{"formula": "Y4Ru2Ag", "space_group": "R-3m", "property": "plasma frequency and Fermi velocity", "method": {"name": "r²SCAN", "program": "The DFT code and BoltzTraP2 26.3.1", "known_error": "In our tests on 28 metals, its plasma frequencies missed the measured ones by 13% in the median and were mostly too high, most of all in the magnets Fe and FeSn, at 1.7 and 2.6 times the measured."}, "notes": ["BoltzTraP2 interpolated the bands from 1030 irreducible k-points. The sums over the Fermi surface are at 300 K, without spin–orbit coupling. The plasma frequency is Drude's, unscreened. All electrons are taken to have one mean free path λ, which isn't calculated. Correlations that make electrons heavier are left out."], "structure": {"cell": {"a": 4.891, "c": 23.433}, "sites": [["Y", "6c", 0, 0, 0.1294], ["Y", "6c", 0, 0, 0.3804], ["Ru", "6c", 0, 0, 0.2523], ["Ag", "3a", 0, 0, 0]], "relaxed_in": "r²SCAN", "starting_structure": "a calculated one from the Alexandria database"}, "values": {"plasma_frequency_eV": 3.14, "rms_fermi_velocity_1e5_m_per_s": 4.02, "resistivity_times_mean_free_path_1e-16_ohm_m2": 20.9, "lowest_plasma_frequency_eV": 2.89, "highest_plasma_frequency_eV": 3.26, "resistivity_times_mean_free_path_along_best_axis_1e-16_ohm_m2": 19.8, "resistivity_times_mean_free_path_along_worst_axis_1e-16_ohm_m2": 23.8}, "ground_state": {"method": "r²SCAN", "program": "dft", "energy_above_hull_meV_per_atom": 64, "magnetic_order": "none"}, "notes_on_the_results": {"notes": ["The plasma frequency is 3.26 eV in the ab plane and 2.89 along c, with a root mean square of 3.14. On their own k-mesh, these sums have 0.54 states per eV and atom at the Fermi level.", "The resistivity times λ is 19.8 × 10⁻¹⁶ Ω m² in the ab plane and 23.8 along c, with a harmonic mean of 20.9."]}, "run_times": {"this_property": ["r²SCAN single point with band energies, 2 runs (7 atoms, 256 k-points): 7 s (bands at 58 k-points) and 8 s (bands at 144 k-points) on 4 vCPUs (AMD EPYC).", "r²SCAN single point with band energies, 5 runs (7 atoms, 256 k-points): from 9 s (bands at 320 k-points) to 16 s (bands at 1,030 k-points) on 16 vCPUs (AMD EPYC), summing to 53 s.", "BoltzTraP2, band interpolation and Boltzmann transport, 4 runs (7 atoms): from 3 s (5 bands, 58 irreducible k-points) to 7 s (6 bands, 1,030 irreducible k-points) on 4 vCPUs (Intel Xeon), summing to 17 s.", "Together these used 16 vCPU-minutes."]}}